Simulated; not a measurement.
{"formula": "LiBaLuSe3", "space_group": "Cmcm", "property": "spin–orbit splittings at the band edges", "method": {"name": "r²SCAN with spin–orbit coupling", "program": "dft", "known_error": "In our tests on 11 semiconductors with no atom heavier than tellurium, r²SCAN's split-off energies were typically 5% under the measured ones (in Carrier and Wei, arXiv:cond-mat/0403409), while its gaps are usually too narrow, and its spin splittings have had only one test against measurement (Sakano et al., arXiv:1205.3005)."}, "notes": ["The bands, and so the gap, were made self-consistent with spin–orbit coupling, with no atom moved.", "The crystal has an inversion, which with time reversal keeps every level twofold, so no band's spins are split.", "Coordinates of k are in the reciprocal axes of the conventional cell.", "The remaining notes are on the crystal's structure and ground state.", "The gap in r²SCAN+rVV10 is typically 20 to 30% too narrow, by our tests."], "caution": "Some of these results are doubtful; see the notes after them.", "structure": {"cell": {"a": 4.183, "b": 13.866, "c": 10.485}, "sites": [["Li", "4c", 0, 0.4698, 0.25], ["Ba", "4c", 0, 0.7463, 0.25], ["Lu", "4a", 0, 0, 0], ["Se", "4c", 0, 0.0668, 0.25], ["Se", "8f", 0, 0.3678, 0.0551]], "relaxed_in": "r²SCAN+rVV10", "starting_structure": "a calculated one, made by putting other elements into a structure from the Materials Project or the Crystallography Open Database and relaxing it with the learned potential PET-OMat"}, "values": {"r²SCAN_gap_without_the_coupling_eV": 1.83, "r²SCAN_gap_with_the_coupling_eV": 1.7, "valence_top_at": "Γ", "conduction_bottom_at": "zone-boundary point k = (0, 1, 0)", "valence_spin_splitting_meV": 0, "valence_spin_splitting_coefficient_α_eV_Å": 0, "conduction_spin_splitting_meV": 0, "conduction_spin_splitting_coefficient_α_eV_Å": 0}, "ground_state": {"method": "r²SCAN+rVV10", "program": "dft", "energy_above_hull_meV_per_atom": 0, "magnetic_order": "none"}, "notes_on_the_results": {"notes": ["Without the coupling, the valence edge at Γ has three levels within 138 meV. With it, the second pair of levels there lies 73 meV lower than the first, and the third 378 meV lower. The closest fit to one threefold level has a split-off energy of 326 meV. That doesn't count as a value, since without the coupling another level lies only 199 meV beyond them, and may be among those pairs.", "Without the coupling, the conduction edge isn't a threefold level that lies clear of the other bands, so it gets no split-off energy."]}, "run_times": {"this_property": ["r²SCAN single point, 2 runs (12 atoms): 17 s (48 k-points) and 31 s (144 k-points) on 4 vCPUs (Intel Xeon).", "r²SCAN single point with band energies, 2 runs (12 atoms, 48 k-points): 18 s (bands at 13 k-points) and 33 s (bands at 52 k-points) on 4 vCPUs (Intel Xeon).", "r²SCAN+SOC single point with band energies (12 atoms, 48 k-points, with a search for the band edges over many further k-points): 12 s on 16 vCPUs (AMD EPYC).", "Together these used 9.8 vCPU-minutes."]}}